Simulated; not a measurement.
{"formula": "K2PrCl5", "space_group": "Pnma", "property": "lattice thermal conductivity", "of": {"temperature_K": 600}, "method": {"name": "the phonons' Boltzmann equation with three-phonon, four-phonon and isotope scattering, and wave-like tunnelling between branches, on forces from r²SCAN+rVV10", "program": "Our DFT code, phono3py 4.13 and FourPhonon 1.3, with our own scripts for the force constants", "known_error": "In our tests near 300 K, some in PBEsol, crystals that were too anharmonic for this method or had imaginary modes came out at 0.3 to 4 times the measured value."}, "notes": ["The crystal is taken as perfectly ordered, and any mixing of its elements on one kind of site, as in a solid solution, would usually lower the conductivity, and greatly if their masses differ widely.", "An element's sites are numbered in the order in which the structure lists them.", "Wavevectors q are in the reciprocal axes of the conventional cell.", "Our tests of these vibrations against measurement had no crystal with a partly filled 4f shell in the core.", "The remaining notes are on the crystal's structure and ground state.", "Pr is calculated as trivalent, with its 4f electrons held in the core, so their moment and levels are left out. Its PAW file is pslibrary's, regenerated with an added f projector that was set by agreement with VASP.", "The gap in r²SCAN+rVV10 is usually too narrow, but the 4f levels that are left out, above all Pr's and Tb's, can really lie inside a wide gap, and make the real one narrower still."], "caution": "Some of these results are doubtful; see the notes after them.", "structure": {"cell": {"a": 12.538, "b": 8.75, "c": 7.908}, "sites": [["K", "8d", 0.1718, 0.0058, 0.0524], ["Pr", "4c", 0.0075, 0.25, 0.5799], ["Cl", "4c", 0.0057, 0.25, 0.9344], ["Cl", "4c", 0.184, 0.25, 0.3664], ["Cl", "4c", 0.2898, 0.25, 0.8319], ["Cl", "8d", 0.0796, 0.545, 0.6692]], "relaxed_in": "r²SCAN+rVV10", "starting_structure": "a calculated one from the Materials Project"}, "values": {"conductivity_W_per_m_K": null}, "ground_state": {"method": "r²SCAN+rVV10", "program": "our DFT code", "energy_above_hull_meV_per_atom": 0, "magnetic_order_without_4f_moments": "none"}, "notes_on_the_results": {"notes": ["The conductivity isn't settled, since in displacements as large as thermal motion's at 600 K the cubic forces are 34.7% of the harmonic ones, and we trust force constants of the lattice at rest only up to 30%. The fitted force constants give no imaginary phonon.", "Its phonons' widths are on average 10.8% of their frequencies, where we trust this perturbation theory only up to 8%. Without four-phonon scattering, whose calculated rates are unsure once they are so high, the mean width would be 6.4%. The solution itself came to 0.52 W/(m K), as a mean over directions. That and the figures below may be far off, and count as no values. In our tests, crystals that were too anharmonic mostly came out at 0.4 to 0.9 times their measured conductivities, but CuI at 4 times. The force constants were fitted to the forces in 46 randomly displaced supercells, with Born charges found by perturbation theory in our DFT code with r²SCAN.", "By direction, the solution came to 0.47 W/(m K) along a, 0.63 along b and 0.47 along c.", "The heat capacity is 1.51 MJ/(m³ K). In displacements as large as classical thermal motion's, the cubic forces are 35% of the harmonic ones. The strongest bonds set that figure, which says little of a loosely held atom. Over all the modes, most of which carry little heat, the phonons' widths are on average 10.8% of their frequencies, and would be 6.4% without four-phonon scattering. Four-phonon collisions make 17% of the scattering of those that carry the heat.", "Half of the heat is carried by phonons below 31 cm⁻¹, and nine tenths below 96, in a spectrum that reaches 262. Half is carried by free paths of over 6.0 nm, in modes that hold 0.60% of the heat capacity. Half is carried by phonons that are faster than 1.8 km/s, and half by those that live longer than 2.6 ps. These medians follow whichever modes still carry the heat, so more scattering can raise them.", "By frequency, in steps of 20 cm⁻¹ from zero, the shares of the heat are 24, 44, 16, 4, 3, 2, 1 and 1%, with 5% above 160. By branch, counted from the lowest at each wavevector, the first 6 carry 27, 21, 23, 3, 4 and 2%, and the other 90 together 19%.", "These are the 8 modes with the largest shares of the heat on this mesh of 175 wavevectors, each with its number of equivalent wavevectors, its frequency, speed and lifetime, and their joint share: branch 3 at q = (0, 1/5, 0), ×2, 31 cm⁻¹, 3.9 km/s, 5.8 ps, 4.4%; branch 3 at q = (1/5, 0, 0), ×2, 18 cm⁻¹, 3.1 km/s, 10 ps, 3.1%; branch 1 at q = (1/5, 1/5, 1/7), ×8, 21 cm⁻¹, 1.8 km/s, 7.7 ps, 3.0%; branch 3 at q = (0, 0, 1/7), ×2, 22 cm⁻¹, 3.5 km/s, 6.6 ps, 3.0%; branch 1 at q = (1/5, 0, 0), ×2, 10 cm⁻¹, 1.9 km/s, 27 ps, 2.9%; branch 3 at q = (1/5, 0, 1/7), ×4, 26 cm⁻¹, 3.1 km/s, 4.6 ps, 2.7%; branch 3 at q = (1/5, 1/5, 0), ×4, 36 cm⁻¹, 3.6 km/s, 2.7 ps, 2.6%; branch 2 at q = (0, 1/5, 1/7), ×4, 20 cm⁻¹, 2.0 km/s, 7.6 ps, 2.3%. The modes nearest Γ also stand for the longer waves that the mesh misses, so their shares, and those of the lowest frequencies, depend on the mesh. The four-phonon rates are sampled at random, so the lifetime and share of a mode that is scattered mostly that way can be far off.", "It would be 12% higher without four-phonon scattering, the same with one isotope of each element, and the same by relaxation times. Tunnelling between modes gives 52% of it, or 0.27 W/(m K), which is left out of the shares of the heat above. Our own correction for the longest sound waves, which phono3py's mesh samples poorly, gives 8% of the conductivity. In grains of 100 nm, whose walls scatter every phonon, it is 0.50 W/(m K), or 96% as much. That includes 0.27 W/(m K) of tunnelling, which was calculated again with the walls' scattering added to the modes' widths. Of the heat in those grains, tunnelling aside, half is carried below 34 cm⁻¹ and nine tenths below 101, and the lowest three branches carry 68%. With tunnelling, the conductivity within such a grain is 0.44 W/(m K) along a, 0.60 along b and 0.45 along c. Tunnelling isn't calculated again for the mean values without four-phonon scattering and with one isotope of each element, but is held at 0.27 W/(m K).", "By the fitted force constants, the lowest optical mode at Γ is 44 cm⁻¹, moving the atoms mostly along c, with 52% of its kinetic energy on Pr and 43% on Cl (23% on Cl4 and 12% on Cl1); and the lowest mode of the waves that double the cell, at q = (1/2, 0, 0), is 24 cm⁻¹, moving the atoms mostly along c, with 43% of its kinetic energy on Cl (19% on Cl4), 36% on Pr and 20% on K. Under 40 cm⁻¹ the fit can be off by tens of cm⁻¹, and can hide a weak instability. A mode can be low because its atoms are heavy, so these shares needn't show which atom is held most loosely.", "At 600 K its phonons are strongly damped. Heat then also shifts their frequencies, which is left out, and can change the value by a third or more. The 4f levels of Pr, which scatter phonons and hold heat in a real crystal, are left out.", "A separate calculation of its harmonic spectrum, by frozen waves, found no imaginary mode at its own wavevectors."]}, "run_times": {"this_property": ["Drawing of randomly displaced supercells: 2 s on 4 vCPUs (AMD EPYC).", "Our DFT code, r²SCAN+rVV10 single point, 50 runs: from 6 s (96 atoms, 1 k-point) to 43 s (160 atoms, 2 k-points) on 16 vCPUs (AMD EPYC), summing to 17 min.", "Our DFT code, r²SCAN DFPT permittivity and Born charges with their ground state (32 atoms, 18 k-points): 4.8 min on 16 vCPUs (AMD EPYC).", "phono3py and FourPhonon, phonon Boltzmann transport with three-phonon scattering and randomly sampled four-phonon processes, after a fit of force constants to given forces (32 atoms, 175 three-phonon q-points): 7.7 min on 16 vCPUs (AMD EPYC).", "Together these used 8.0 vCPU-hours."]}}